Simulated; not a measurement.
{"formula": "La2Pt6BSb", "space_group": "Cm", "property": "plasma frequency and Fermi velocity", "method": {"name": "r²SCAN", "program": "The DFT code and BoltzTraP2 26.3.1", "known_error": "In our tests on 28 metals, its plasma frequencies missed the measured ones by 13% in the median and were mostly too high, most of all in the magnets Fe and FeSn, at 1.7 and 2.6 times the measured."}, "notes": ["BoltzTraP2 interpolated the bands from 757 irreducible k-points. The sums over the Fermi surface are at 300 K, without spin–orbit coupling. The plasma frequency is Drude's, unscreened. All electrons are taken to have one mean free path λ, which isn't calculated. Correlations that make electrons heavier are left out."], "values": {"plasma_frequency_eV": 3.38, "rms_fermi_velocity_1e5_m_per_s": 4.67, "resistivity_times_mean_free_path_1e-16_ohm_m2": 21.7, "lowest_plasma_frequency_eV": 2.77, "highest_plasma_frequency_eV": 4.18, "resistivity_times_mean_free_path_along_best_axis_1e-16_ohm_m2": 15.6, "resistivity_times_mean_free_path_along_worst_axis_1e-16_ohm_m2": 30.0}, "structure": {"cell": {"a": 12.05, "b": 5.68, "c": 7.189, "beta": 126.6}, "sites": [["La", "2a", 0, 0, 0], ["La", "2a", 0.4475, 0, 0.5176], ["Pt", "2a", 0.0141, 0, 0.5855], ["Pt", "2a", 0.4837, 0, 0.1261], ["Pt", "4b", 0.1981, 0.2507, 0.525], ["Pt", "4b", 0.2327, 0.2557, 0.9462], ["B", "2a", 0.2935, 0, 0.7956], ["Sb", "2a", 0.7499, 0, 0.2708]], "relaxed_in": "r²SCAN", "starting_structure": "a calculated one from the Alexandria database"}, "ground_state": {"method": "r²SCAN", "program": "dft", "energy_above_hull_meV_per_atom": 70, "magnetic_order": "none"}, "notes_on_the_results": {"notes": ["The plasma frequency is 4.18 eV at 17° from c, 3.02 along b and 2.77 at 17° from the normal to the bc plane, with a root mean square of 3.38. On their own k-mesh, these sums have 0.40 states per eV and atom at the Fermi level.", "The resistivity times λ is 15.6 × 10⁻¹⁶ Ω m² at 16° from the normal to the ab plane, 24.6 along b and 30.0 at 16° from a, with a harmonic mean of 21.7."]}, "run_times": {"this_property": ["r²SCAN single point with band energies, 5 runs (10 atoms, 240 k-points): from 16 s (bands at 114 k-points) to 66 s (bands at 757 k-points) on 16 vCPUs, summing to 2.9 min.", "BoltzTraP2, band interpolation and Boltzmann transport, 3 runs (10 atoms, 4 bands): from 6 s (114 irreducible k-points) to 6 s (757 irreducible k-points) on 4 vCPUs (Intel Xeon), summing to 18 s.", "Together these used 48 vCPU-minutes."]}}